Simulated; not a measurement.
{"formula": "V2MoAu", "space_group": "P4/mmm", "property": "magnetic moments under pressure", "method": {"name": "r²SCAN, from cells of slightly less and more volume with the shape and atoms relaxed, at 0 K", "program": "dft", "known_error": "In our tests of r²SCAN on three strongly magnetic metals, the net moment's fall with pressure was within 12% of the measured one in two of them, but three times too small in YFe₂, and in 29 crystals whose d ln m/d ln V was 1 or more, another meta-GGA found no magnetic order in half, and typically differed by a factor of two in the rest."}, "notes": ["r²SCAN can give V, Cr or Mn moments that are too large, or that the real metal lacks, and may then make it far too soft. In one test, on ten metals in which a third or more of the atoms were of those elements and had at least 1 μB, three bulk moduli were 24 to 43% below the measured ones, and the rest within 18%.", "The values leave out spin–orbit coupling.", "The remaining notes are on the crystal's structure and ground state.", "r²SCAN can give a metal moments that are too large, or that the real one lacks, and can choose the wrong order."], "values": {"log_moment_slope_with_log_volume": 2.76, "hydrostatic_bulk_modulus_GPa": 186}, "structure": {"cell": {"a": 3.149, "c": 6.057}, "sites": [["V", "2g", 0, 0, 0.229], ["Mo", "1c", 0.5, 0.5, 0], ["Au", "1d", 0.5, 0.5, 0.5]], "relaxed_in": "r²SCAN", "starting_structure": "a calculated one from the Alexandria database"}, "ground_state": {"method": "r²SCAN", "program": "dft", "energy_above_hull_meV_per_atom": 69, "magnetic_order": "antiferromagnetic"}, "notes_on_the_results": {"notes": ["With 2% less and more volume (steps of 0.02 in ln V), and the shape and atoms relaxed, in the same magnetic order, the pressure changes by +3.90 and −3.53 GPa, which is a bulk modulus of 186 GPa. Each 1% of volume changes a by 0.29% and c by 0.41%.", "The integral of the spin density's size, which is 0.70 μB per atom, changes by −5.57% when squeezed and by +5.45% when stretched, so d ln m/d ln V is 2.76."]}, "run_times": {"this_property": ["r²SCAN relaxation in a fixed cell, 5 runs (8 atoms, 726 k-points, spin-polarised): from 12 s (1 step) to 45 s (3 steps) on 16 vCPUs (Intel Xeon), summing to 2.4 min."]}}